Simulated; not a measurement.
{"formula": "Sr3NiFe2O9", "space_group": "P-3m1", "property": "plasma frequency and Fermi velocity", "method": {"name": "r²SCAN+U (U = 2.4 eV on Ni and 2.5 eV on Fe)", "program": "The DFT code and BoltzTraP2 26.3.1", "known_error": "In our tests on 28 metals, its plasma frequencies missed the measured ones by 13% in the median and were mostly too high, most of all in the magnets Fe and FeSn, at 1.7 and 2.6 times the measured."}, "notes": ["BoltzTraP2 interpolated the bands from 394 irreducible k-points. The sums over the Fermi surface are at 300 K, without spin–orbit coupling. The plasma frequency is Drude's, unscreened. All electrons are taken to have one mean free path λ, which isn't calculated. Correlations that make electrons heavier are left out.", "These figures depend on the U, and this method can leave a real Mott insulator metallic.", "These are the figures of the magnetic order that is given, and can change much with that order.", "The remaining notes are on the crystal's structure and ground state.", "r²SCAN+U can choose the wrong magnetic order, or give one to a crystal that really has none."], "caution": "The crystal's structure or ground state is in some doubt; see the notes after the results.", "values": {"plasma_frequency_eV": 2.36, "rms_fermi_velocity_1e5_m_per_s": 3.13, "resistivity_times_mean_free_path_1e-16_ohm_m2": 36.8, "lowest_plasma_frequency_eV": 2.23, "highest_plasma_frequency_eV": 2.43, "resistivity_times_mean_free_path_along_best_axis_1e-16_ohm_m2": 35.3, "resistivity_times_mean_free_path_along_worst_axis_1e-16_ohm_m2": 40.2, "spin_polarisation_of_current_percent": 71}, "structure": {"cell": {"a": 5.413, "c": 6.642}, "sites": [["Sr", "1a", 0, 0, 0], ["Sr", "2d", "1/3", "2/3", 0.3346], ["Ni", "1b", 0, 0, 0.5], ["Fe", "2d", "1/3", "2/3", 0.8299], ["O", "3e", 0.5, 0, 0], ["O", "6i", 0.1694, 0.8306, 0.6711]], "relaxed_in": "r²SCAN+U (U = 2.4 eV on Ni and 2.5 eV on Fe)", "starting_structure": "a calculated one from the Alexandria database"}, "ground_state": {"method": "r²SCAN+U", "program": "dft", "energy_above_hull_meV_per_atom": 34, "magnetic_order": "ferromagnetic"}, "notes_on_the_results": {"notes": ["The plasma frequency is 2.43 eV in the ab plane and 2.23 along c, with a root mean square of 2.36.", "The resistivity times λ is 35.3 × 10⁻¹⁶ Ω m² in the ab plane and 40.2 along c, with a harmonic mean of 36.8.", "The mean plasma frequency is 2.19 eV for the majority spin and 0.90 eV for the minority spin, which add in squares. In these sums the two spins have 0.07 and 0.18 states per eV and atom, with root-mean-square velocities of 5.47 and 1.41 × 10⁵ m/s. With one relaxation time, the current's spin polarisation is 71%, in favour of the majority spin.", "The remaining notes are on the crystal's structure and ground state.", "The crystal comes out as a metal with its U, which suits insulators: a U favours moments, and an order of charges or orbitals that would open a gap can be missed."]}, "run_times": {"this_property": ["r²SCAN+U single point with band energies, 5 runs (15 atoms, 486 k-points, spin-polarised): from 19 s (bands at 60 k-points) to 46 s (bands at 320 k-points) on 16 vCPUs (AMD EPYC), summing to 3.0 min.", "BoltzTraP2, band interpolation and Boltzmann transport, 3 runs (15 atoms, 11 bands): from 4 s (60 irreducible k-points) to 6 s (394 irreducible k-points) on 4 vCPUs (Intel Xeon), summing to 15 s.", "Together these used 48 vCPU-minutes."]}}